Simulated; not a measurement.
{"formula": "Rb3TlI4", "space_group": "I4/mmm", "property": "refractive index and optical absorption", "method": {"name": "r²SCAN+rVV10 by independent particles, moved to HSE06's gap, without excitons, local fields, phonons or spin–orbit coupling", "program": "dft", "known_error": "In our tests on 54 crystals with direct gaps over 1.2 eV, it missed the refractive index measured below the gap by 3% on average, while Abbe numbers were about a quarter too high, and absorption near the edge was often only half the measured."}, "notes": ["If p, d or f levels of Tl and I form a band edge, spin–orbit coupling mixes them, which can shrink the spread between polarisations.", "The onsets share the error of HSE06's gap. In our tests on ten halides of Tl or Pb, HSE06 without spin–orbit coupling missed the measured gap by 0.3 eV on average, either way.", "In our tests on five halides of Tl or Pb, HSE06's gap with the coupling was 0.4 to 1.0 eV narrower than the measured one.", "Coordinates of k are in the reciprocal axes of the conventional cell.", "The remaining notes are on the crystal's structure and ground state.", "Without spin–orbit coupling, the gap in r²SCAN+rVV10 of a halide of Tl or Pb is typically about 10% too narrow.", "With spin–orbit coupling a gap in r²SCAN+rVV10 is usually too narrow, so it needn't be nearer the real one than the gap without."], "caution": "Some of these results are doubtful; see the notes after them.", "values": {"refractive_index_at_long_wavelengths": 1.86, "electronic_permittivity": 3.46, "refractive_index_at_589_nm": 1.93, "refractive_index_at_589_nm_by_polarisation": {"across c": 1.94, "along c": 1.92}, "birefringence_at_long_wavelengths": 0.011, "birefringence_at_589_nm": 0.022, "abbe_number": 16, "onset_of_direct_absorption_at_1_per_μm_eV": 3.83, "onset_above_band_gap_eV": 0.02, "onset_of_direct_absorption_at_10_per_μm_eV": 4.05, "direct_absorption_at_589_nm_per_μm": 0, "efficiency_of_an_ideal_solar_cell_0.5_μm_thick_by_direct_absorption_percent": 0.2}, "structure": {"cell": {"a": 7.21, "c": 14.431}, "sites": [["Rb", "2a", 0, 0, 0], ["Rb", "4d", 0, 0.5, 0.25], ["Tl", "2b", 0, 0, 0.5], ["I", "4c", 0, 0.5, 0], ["I", "4e", 0, 0, 0.256]], "relaxed_in": "r²SCAN+rVV10", "starting_structure": "a calculated one from the Alexandria database"}, "ground_state": {"method": "r²SCAN+rVV10", "program": "dft", "energy_above_hull_meV_per_atom": 9, "magnetic_order": "none"}, "notes_on_the_results": {"notes": ["Every transition is moved up by 0.37 eV, which makes the least direct gap 3.82 eV, as in HSE06. That is also its band gap, to within 0.02 eV.", "The transition across r²SCAN+rVV10's least direct gap, at the zone-boundary point k = (0.5, 0.5, 0), is allowed: its Kane energy 2|p|²/m is 2.44 eV, as a mean over polarisations (3.7 across c and 0.00 along c).", "Some polarisation reaches 1 per μm at 3.82 eV, and at 4.55 eV all of them do, a spread of 0.73 eV. By axis, it is first reached at 3.82 eV across c and 4.55 eV along c.", "Up to 11 eV, the mean ε₂, smoothed by 0.1 eV, has peaks of 2.3 at 4.4 eV, 5.0 at 5.6 eV, 4.3 at 7.8 eV and 3.9 at 8.8 eV.", "Spin–orbit coupling, which is left out, narrows the least direct gap by 0.61 eV, and may move the onsets by as much."]}, "run_times": {"this_property": ["HSE06 single point with band energies (8 atoms, 16 k-points, bands at 2 k-points): 8 s on 16 vCPUs (AMD EPYC).", "r²SCAN+rVV10 single point with independent-particle optics (8 atoms, 75 k-points, 116 bands, k·p interpolation between the k-points): 54 s on 4 vCPUs (Intel Xeon).", "r²SCAN+rVV10 single point with independent-particle optics (8 atoms, 75 k-points, 1 k-point for the optics, 24 empty bands): 36 s on 4 vCPUs (Intel Xeon).", "Together these used 8.1 vCPU-minutes."]}}